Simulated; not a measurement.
{"formula": "CdTeO3", "space_group": "Pnma", "property": "relaxed structure and ground state", "method": {"name": "HSEsol", "program": "dft", "in_general": "The crystal is relaxed with density functional theory in a plane-wave PAW code, using HSEsol, a hybrid of PBEsol with a quarter of exact exchange at short range, with spin. DFT starts from a learned potential's guess (PET-MAD or PET-OMat) where that lies near the starting structure, and from the starting structure too where the guess goes far. A few collinear magnetic orders are tried wherever a moment survives, and the relaxation keeps the starting symmetry unless such an order lowers it. All this is at 0 K, for perfectly ordered crystals, without zero-point energy, spin–orbit coupling, a Hubbard U or long-range dispersion forces. Here r²SCAN relaxes each crystal first and searches its magnetic orders. HSEsol then relaxes it again on a coarser k-mesh, and its energy is corrected to the usual mesh by the change that r²SCAN shows between the two. In HSE06, where we tested it, that leaves an error of about 2 meV per atom in an insulator, and up to 20 in a metal. Where both functionals give a crystal no moments and a gap of over 0.15 eV, and r²SCAN shows that the coarser mesh displaces its structure, that is corrected in the same way.", "caveats": ["HSEsol keeps HSE06's screening length, which HSE06's authors chose partly by its agreement with 13 solids' measured band gaps, and this crystal may have been among them."]}, "values": {"volume_Å3_per_atom": 14.55, "density_g_per_cm3": 6.57, "formation_energy_eV_per_atom": -1.143, "band_gap_eV": 3.82, "least_direct_gap_eV": 3.9, "magnetic_order": "none"}, "structure": {"cell": {"a": 7.383, "b": 14.374, "c": 10.971}, "sites": [["Cd", "8d", 0.034, -0.0001, 0.2331], ["Cd", "8d", 0.2104, 0.1322, 0.9814], ["Te", "4c", 0.1927, 0.25, 0.2343], ["Te", "4c", 0.4294, 0.25, 0.7314], ["Te", "8d", 0.189, 0.0855, 0.5004], ["O", "4c", 0.1606, 0.25, 0.8548], ["O", "4c", 0.3478, 0.25, 0.1003], ["O", "8d", 0.0066, 0.6499, 0.3329], ["O", "8d", 0.0555, 0.1517, 0.1733], ["O", "8d", 0.088, 0.598, 0.0787], ["O", "8d", 0.1317, 0.5216, 0.5902], ["O", "8d", 0.2338, 0.5073, 0.8699]], "relaxed_in": "HSEsol", "starting_structure": "a measured one from the Crystallography Open Database", "before_relaxation": {"space_group": "Pnma", "cell": {"a": 7.458, "b": 14.522, "c": 11.046}, "sites": [["Cd", "8d", 0.0352, 0.0007, 0.2329], ["Cd", "8d", 0.2169, 0.133, 0.98], ["Te", "4c", 0.1909, 0.25, 0.2336], ["Te", "4c", 0.4254, 0.25, 0.7301], ["Te", "8d", 0.194, 0.085, 0.5002], ["O", "4c", 0.16, 0.25, 0.8448], ["O", "4c", 0.3478, 0.25, 0.0982], ["O", "8d", 0.0145, 0.6492, 0.3335], ["O", "8d", 0.0596, 0.1525, 0.1743], ["O", "8d", 0.0875, 0.5951, 0.074], ["O", "8d", 0.1376, 0.5192, 0.5932], ["O", "8d", 0.2314, 0.508, 0.8686]]}}, "measured": ["Measured at 293 K: a = 7.458 Å, b = 14.522 Å and c = 11.046 Å (Poupon et al., Dalton Transactions, 2017; COD 7041643). The relaxed volume is 2.7% smaller. In the measured cell, the relaxed fractional coordinates put every atom within 0.12 Å of its measured place."], "notes_on_the_results": {"notes": ["Relaxed CdTeO₃: space group Pnma, 80 atoms in the primitive cell, 14.55 Å³ per atom, 6.57 g/cm³", "Neighbours: Cd1 has 7 O (6 at 2.24 to 2.42 and 1 at 2.94 Å). Cd2 has 7 O at 2.22 to 2.66 Å. Te1 and Te3 have 3 O at 1.86 to 1.91 Å [TeO₃ trigonal pyramid]. Te2 has 4 O (2 at 1.88, 1 at 1.95 and 1 at 2.40 Å) [TeO₃ trigonal pyramid]. O1 has 2 Te at 1.95 and 2.40 Å and 2 Cd at 2.22 Å. O2, O4 and O5 have 1 Te at 1.86 to 1.87 Å and 2 Cd at 2.24 to 2.41 Å. O3 has 1 Te at 1.88 Å and 2 Cd at 2.42 and 2.66 Å. O6 has 1 Te at 1.88 Å and 3 Cd (1 at 2.30, 1 at 2.31 and 1 at 2.94 Å). O7 has 1 Te at 1.91 Å and 3 Cd (2 at 2.28 and 1 at 2.36 Å). The shortest Cd–Cd distance is 3.39 Å.", "Formation energy: −1.143 eV per atom, from hcp Cd (space group P6_3/mmc), trigonal Te (space group P3_121) and O₂ molecules.", "Magnetism: no moments.", "r²SCAN had relaxed the crystal to 15.12 Å³ per atom.", "Band gap (HSEsol): 3.82 eV, indirect, from Γ to a point near k = (0.33, 0, 0). At their nearest, the two edges' k-points lie 0.28 Å⁻¹ apart. The least direct gap is 3.90 eV, at the zone-boundary point k = (0, 0.5, 0.5). On this structure r²SCAN's gap is 3.14 eV, and its least direct gap is 3.22 eV. Here k is in the reciprocal axes of the conventional cell."]}, "run_times": {"this_calculation": ["The learned potential PET-MAD, first guess at the structure, which DFT may not use (80 atoms): 26 s on 4 vCPUs (AMD EPYC).", "r²SCAN single point, 3 runs (80 atoms): from 27 s to 29 s (both of those: 36 k-points) on 16 vCPUs (AMD EPYC), summing to 85 s.", "r²SCAN single point (80 atoms, 4 k-points): 28 s on 4 vCPUs (AMD EPYC).", "r²SCAN relaxation (80 atoms, 12 k-points, 8 steps): 41 s on 16 vCPUs (AMD EPYC).", "HSEsol relaxation (80 atoms, 4 k-points, 12 steps): 68 min on 32 vCPUs (Intel Xeon).", "r²SCAN single point with band energies, 2 runs (80 atoms, 12 k-points): 43 s (bands at 29 k-points) and 96 s (bands at 22 k-points) on 16 vCPUs.", "HSEsol single point with band energies (80 atoms, 4 k-points, bands at 3 k-points): 11 min on 32 vCPUs (Intel Xeon).", "Together these used 43 vCPU-hours."]}}